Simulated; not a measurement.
{"title": "Diffusion of Sc through NbSi₂, by Nb vacancies", "series": ["Guests in NbSi₂, on the Nb site", "Sc in silicides, on a metal's site"], "method": "Plane-wave PAW DFT in our DFT code, in a neutral periodic cell of the ideal crystal, of fixed size, at 0 K, with no zero-point energy or spin–orbit coupling. The learned potential PET-OMat-S 1.0 proposed starting structures, and gives none of the values. r²SCAN relaxed them with quicker settings: a 2×2×2 k-mesh, a smearing of 0.2 eV, coarser grids, larger cores for a host's late metals, and plane waves that fade out around 390 eV. r²SCAN's energies are single points at those structures, on a 5×5×5 mesh (interpolated from a coarser one) with that cutoff at 390 eV and a search for lower electronic and magnetic states, and are extrapolated from a smearing of 0.1 eV to none. PBEsol, RPBE and optB86b-vdW gave single points on the coarse mesh, with spin only where r²SCAN has moments and with those structures stretched to each one's own lattice, and take r²SCAN's correction for the mesh.", "search": "The potential found 17 forms and tried 88 paths between them. r²SCAN then made 27 relaxations, screened the saddles that could matter by single points, and made 18 climbing-image elastic bands, from bent starts. No saddle's vibrations were calculated. The search allows one vacancy, within 5.9 Å of the guest, and at most one host atom on a wrong site, so it leaves out clusters of vacancies. This is diffusion through the perfect lattice, while in a real film grain boundaries are often much faster.", "definitions": "The migration barrier is the highest saddle of the lowest path found on which the guest can travel without end, over the defect's lowest form. The pair has to travel as a whole, so the vacancy must also get round the guest, or leave it and come back. A binding energy is positive where the two attract. The activation energies are the highest saddle over the lone guest on its site, with and without the cost of making the vacancy, and hold at low temperature while few guests are paired. But where a vacancy costs less than the binding energy, most guests on these sites are paired in equilibrium, so the one with equilibrium vacancies counts from the pair, and equals the migration barrier. Clusters aren't allowed for. A guest that prefers another sort of site has to pay that difference too. A removed host atom goes to a reservoir at either of two limits. Each is where the host meets that pure element (body-centred cubic Nb; diamond-cubic Si) or, if that comes first, where the other element's vacancies cost nothing. Each method has its own limits, which are named as in r²SCAN. These are outer bounds, which ignore antisites, the host's other compounds and any that the guest would form. A relaxation volume is by how much the defect would swell the crystal at a fixed shape (which the bulk modulus also assumes), and directions are on the conventional cell's three axes.", "known_errors": "Against measurements, the main method's activation energies with equilibrium vacancies, taken at a pure element's chemical potential or midway between the two and not at these records' narrower limits, were 51% off on average (2.25 eV, and at worst 101% too high, for Mo in MoSi₂) for 10 cases in TiC, ZrC, NbC, NiAl, MoSi₂, TiSi₂, CoSi₂ and TiN, and 9 were too high. That misses our mark for the values. The other functionals erred alike. The cell's size and the search's limits explain a part. The rest, which wasn't tested, is probably that real samples are off stoichiometry, and diffuse by clusters of defects or along boundaries. So diffusion in a real film may be many decades faster. The barrier wasn't checked apart from the other terms. In tests, a final mesh 1.6 times as dense moved 9 barriers by 0.01 eV on average (0.4% of their size, and 0.03 eV at most), and 21 vacancies' formation energies by 0.03 eV on average (1.4% of their size, and 0.13 eV at most). Cells of twice the size moved 14 barriers by 0.09 eV on average (3.0% of their size, and 0.39 eV at most), and 12 vacancies' formation energies by 0.07 eV on average (2.3% of their size, and 0.29 eV at most). VASP in our DFT code's place moved 7 barriers by 0.01 eV on average (0.3% of their size, and 0.02 eV at most), and 4 vacancies' formation energies by 0.01 eV on average (0.3% of their size, and 0.02 eV at most). The search can miss a lower path or form. Of 53 routes that a test searched again, twice as hard and with other potentials, 4 ended with a saddle or a resting form over 0.1 eV lower, and 2 with one that much higher, by up to 23% of the barrier. Binding energies are less sure in proportion. The denser mesh moved 7 of them by 0.03 eV on average (9% of their size, and 0.06 eV at most), and the larger cells moved 10 by 0.04 eV (10%, and 0.14 eV at most).", "doubts": ["Some of these results are doubtful; see the notes after them."], "host": {"name": "NbSi₂", "structure": "CrSi₂ type", "space_group": "P6_222 (180)", "r²SCAN lattice constants, Å": [4.795, 4.795, 6.582], "r²SCAN bulk modulus, GPa": 185, "supercell": "162 sites, at least 13.16 Å from their images", "formation energy, eV per atom": {"r²SCAN": -0.54, "PBEsol": -0.66, "RPBE": -0.53, "optB86b-vdW": -0.53}, "r²SCAN mean Bader charges, e": {"Nb": 0.9, "Si": -0.45}, "r²SCAN chemical potentials, in eV from the pure elements'": {"Nb-rich": {"Nb": 0.0, "Si": -0.8}, "Si-rich": {"Nb": -1.61, "Si": 0.0}}}, "values": {"migration barrier, eV": {"r²SCAN": 4.77, "PBEsol": 5.04, "RPBE": 4.66, "optB86b-vdW": 4.86}, "vacancy's formation energy, eV": {"against pure Nb": {"r²SCAN": 3.97, "PBEsol": 3.84, "RPBE": 3.58, "optB86b-vdW": 3.65}, "Nb-rich": {"r²SCAN": 3.97, "PBEsol": 3.84, "RPBE": 3.58, "optB86b-vdW": 3.65}, "Si-rich": {"r²SCAN": 2.36, "PBEsol": 1.87, "RPBE": 2.0, "optB86b-vdW": 2.05}}, "activation energy with equilibrium vacancies, eV": {"Nb-rich": {"r²SCAN": 8.58, "PBEsol": 8.75, "RPBE": 8.11, "optB86b-vdW": 8.38}, "Si-rich": {"r²SCAN": 6.98, "PBEsol": 6.78, "RPBE": 6.53, "optB86b-vdW": 6.78}}, "binding energy of the lowest pair, eV": {"r²SCAN": 0.15, "PBEsol": 0.13, "RPBE": 0.14, "optB86b-vdW": 0.13}, "activation energy at a fixed concentration of vacancies, eV": {"r²SCAN": 4.61, "PBEsol": 4.91, "RPBE": 4.53, "optB86b-vdW": 4.73}, "r²SCAN binding energy of a pair 4.79 Å apart, partly with the quicker settings, eV": 0.01, "the path's highest hop that moves the guest": {"in which": "the guest moves 4.58 Å", "its top over the lowest pair, eV": {"r²SCAN": 4.73, "PBEsol": 5.04, "RPBE": 4.66, "optB86b-vdW": 4.86}}, "directions": "That barrier is for travel along [0 0 1] or any equivalent. A vacancy that goes further than 5.9 Å from the guest wasn't tried, and might open more directions at that barrier.", "migration barrier in all three dimensions (an upper bound), eV": {"r²SCAN": 4.96, "PBEsol": 5.04, "RPBE": 4.73, "optB86b-vdW": 4.86}, "agreement": "r²SCAN, PBEsol, RPBE and optB86b-vdW put the migration barrier from 4.66 to 5.04 eV, a spread of 8% of r²SCAN's value."}, "rates": {"about": "Each is log₁₀ of a rate in s⁻¹, as ν exp(−E/kT) with that functional's energy. ν is 4.8 THz, the frequency in a sine-shaped well of the limiting hop's r²SCAN height, length and mass. That leaves out the entropy and the number of equivalent hops, which can add two or more decades, and an error of 0.1 eV is 0.75 decades at 400 °C.", "one pair's passages over the highest saddle": {"100 °C": {"r²SCAN": -51.7, "PBEsol": -55.5, "RPBE": -50.3, "optB86b-vdW": -52.9}, "400 °C": {"r²SCAN": -23.0, "PBEsol": -25.1, "RPBE": -22.2, "optB86b-vdW": -23.7}, "800 °C": {"r²SCAN": -9.7, "PBEsol": -11.0, "RPBE": -9.2, "optB86b-vdW": -10.1}}}, "the lowest form, in r²SCAN": {"form": "The guest is on a site of Nb, 0.06 Å from its centre. Empty site: Nb (4.6 Å from the guest).", "guest's nearest atoms' distances, Å": {"Si": [2.64, 2.64, 2.65, 2.66, 2.75, 2.76, 2.78, 2.83, 2.84, 2.9], "Nb": [3.22, 3.23, 3.24, 3.3]}, "guest's Bader charge, e": 1.41, "guest's Bader volume, Å³": 9.7, "guest's moment, μB": 0.0, "relaxation volume, Å³": -0.4, "atoms around the guest (x y z from it, Å)": "Si -1.20 -0.70 2.24; Si 1.25 -0.69 -2.21; Si 1.27 0.63 2.23; Si -1.29 0.68 -2.22; Si -2.39 -1.36 0.02; Si 2.45 1.28 0.01; Si 2.43 -1.34 0.02; Si -2.46 1.40 -0.08; Si 0.03 2.84 0.01; Si 0.04 -2.90 0.02; Nb -1.15 2.04 2.21; Nb 1.24 2.04 -2.18; Nb -1.17 -2.10 -2.18; Nb 1.23 -2.11 2.21"}, "the highest saddle, in r²SCAN": {"on a hop in which": "an atom of Nb moves 3.31 Å", "guest's nearest atoms' distances, Å": {"Si": [2.62, 2.63, 2.64, 2.65, 2.75, 2.78, 2.79, 2.79, 2.82, 2.88], "Nb": [3.19, 3.22, 3.26, 3.32]}, "guest's Bader charge, e": 1.4, "guest's Bader volume, Å³": 9.7, "guest's moment, μB": 0.0, "relaxation volume, Å³": 9.0, "atoms around the guest (x y z from it, Å)": "Si 1.16 0.72 2.24; Si 1.21 -0.68 -2.23; Si -1.27 0.69 -2.21; Si -1.31 -0.62 2.22; Si 2.40 1.34 0.05; Si -2.47 -1.27 0.02; Si 2.44 -1.34 -0.04; Si -2.45 1.34 0.01; Si -0.06 -2.82 0.00; Si -0.04 2.88 0.02; Nb 1.12 -2.02 2.20; Nb 1.18 2.07 -2.17; Nb -1.30 -2.05 -2.18; Nb -1.27 2.12 2.21"}, "path": {"about": "Energies here are r²SCAN's with the quicker settings, over form A, which is the lowest with the final ones. These hops can be repeated without end, and each round advances the guest by 2.19 Å along [0 0 1] on average.", "forms": {"A": {"energy, eV": 0.0, "form": "The guest is on a site of Nb, 0.06 Å from its centre. Empty site: Nb (4.6 Å from the guest)."}, "B": {"energy, eV": 0.14, "form": "The guest is on a site of Nb, 0.03 Å from its centre. Empty site: Nb (4.8 Å from the guest)."}}, "hops": [{"from": "A", "to": "B", "in which": "an atom of Nb moves 3.31 Å", "top, eV": 4.83}, {"from": "B", "to": "A", "in which": "an atom of Nb moves 3.31 Å", "top, eV": 4.83}, {"from": "A", "to": "A", "in which": "the guest moves 4.58 Å", "top, eV": 4.79}]}, "notes_on_the_results": {"doubts": ["A host atom's hop limits the path, and atoms can take wrong sites well under its top. Cycles with two host atoms on wrong sites weren't tried, so the barrier is an upper bound."]}, "run_times": ["r²SCAN relaxation of the perfect supercell, in our DFT code (162 atoms): 75 s on 16 vCPUs (AMD EPYC).", "r²SCAN single points at the full cutoff, on the fine mesh with a search for lower electronic states, and on the coarse mesh, in our DFT code, 8 runs (161 to 162 atoms): 32 to 49 s each on one H100.", "single points in PBEsol, RPBE, optB86b-vdW, in our DFT code, 4 runs (161 to 162 atoms): 13 to 36 s each on one H100.", "relaxations of a reference crystal or molecule in each functional, in our DFT code, 8 runs (1 to 9 atoms): 5 to 38 s each on 8 vCPUs (AMD EPYC).", "a search for forms and paths with the learned potential PET-OMat-S 1.0, which only proposes structures (161 atoms): 1,177 s on 8 vCPUs (Intel Xeon).", "a stretch of the search for the lowest path, which is many r²SCAN relaxations and elastic bands, in our DFT code (161 atoms): 856 s on one H100.", "a search for single sites' forms with the learned potential PET-OMat-S 1.0, which only proposes structures, 2 runs (161 to 162 atoms): 73 to 411 s each on 4 vCPUs (AMD EPYC).", "r²SCAN relaxations of one site, in our DFT code, 2 runs (161 to 162 atoms): 176 to 396 s each on 8 vCPUs (AMD EPYC, AMD EPYC 9755)."]}